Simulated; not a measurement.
{"formula": "BiMgF5", "space_group": "Immm", "property": "refractive index and optical absorption", "method": {"name": "r²SCAN with spin–orbit coupling, by independent particles, with the shift that would give HSE06's gap without the coupling, and without excitons, local fields or phonons", "program": "dft", "known_error": "In our tests it missed 15 measured gaps of compounds of Tl, Pb or Bi by 0.4 eV on average, mostly too low, and eight refractive indices were 4% too high."}, "notes": ["Each transition is smeared by 0.1 eV, which limits how well an onset is placed.", "The remaining notes are on the crystal's structure and ground state.", "Without spin–orbit coupling, the gap in r²SCAN of a compound of Pb, Bi or Po can be far wider than the real one, as it is in PbTe and Bi₂Te₃.", "With spin–orbit coupling a gap in r²SCAN is usually too narrow, so it needn't be nearer the real one than the gap without."], "structure": {"cell": {"a": 3.901, "b": 6.615, "c": 8.331}, "sites": [["Bi", "2a", 0, 0, 0], ["Mg", "2c", 0.5, 0.5, 0], ["F", "2d", 0.5, 0, 0.5], ["F", "4h", 0, 0.3028, 0.5], ["F", "4i", 0, 0, 0.2627]], "relaxed_in": "r²SCAN", "starting_structure": "a calculated one from the Alexandria database"}, "values": {"refractive_index_at_long_wavelengths": 1.6, "electronic_permittivity": 2.55, "refractive_index_at_589_nm": 1.62, "refractive_index_at_589_nm_by_polarisation": {"along a": 1.63, "along b": 1.59, "along c": 1.64}, "birefringence_at_long_wavelengths": 0.043, "birefringence_at_589_nm": 0.042, "abbe_number": 33, "onset_of_direct_absorption_at_1_per_μm_eV": 4.88, "onset_above_band_gap_eV": 0.55, "onset_of_direct_absorption_at_10_per_μm_eV": 5.45, "direct_absorption_at_589_nm_per_μm": 0, "efficiency_of_an_ideal_solar_cell_0.5_μm_thick_by_direct_absorption_percent": 0.0}, "ground_state": {"method": "r²SCAN", "program": "dft", "energy_above_hull_meV_per_atom": 123, "magnetic_order": "none"}, "notes_on_the_results": {"notes": ["Every transition is moved up by 1.09 eV, which without the coupling would make the least direct gap 5.37 eV, as in HSE06. The coupling narrows r²SCAN's least direct gap by 0.49 eV, to 3.80 eV, which the shift makes 4.88 eV. It narrows r²SCAN's band gap by 0.50 eV, and the same change turns the 4.84 eV in HSE06 into 4.33 eV.", "Some polarisation reaches 1 per μm at 4.88 eV, and at 5.30 eV all of them do, a spread of 0.42 eV. By axis, it is first reached at 5.30 eV along a, 4.88 eV along b and 4.90 eV along c.", "Up to 12 eV, the mean ε₂, smoothed by 0.1 eV, has peaks of 3.7 at 5.9 eV, 4.2 at 8.2 eV and 1.5 at 10.6 eV.", "Without the coupling, by the same functional and shift, absorption would reach 1 per μm at 5.37 eV, which is 0.53 eV above its band gap of 4.84 eV; the spread between polarisations would be 0.79 eV; the index at 589 nm would be 1.59; the Abbe number would be 41.6; a film's efficiency would be 0.0%.", "The remaining notes are on the crystal's structure and ground state.", "Another structure of this formula, one from the Materials Project in space group C2/c, lies 62 meV per atom below the crystal."]}, "run_times": {"this_property": ["r²SCAN single point (7 atoms, 96 k-points): 7 s on 4 vCPUs (Intel Xeon).", "HSE06 single point with band energies (7 atoms, 45 k-points, bands at 4 k-points): 9 s on 16 vCPUs (Intel Xeon).", "r²SCAN+SOC single point with band energies (7 atoms, 96 k-points, with a search for the band edges over many further k-points): 7 s on 16 vCPUs (Intel Xeon).", "r²SCAN+SOC single point with independent-particle optics (7 atoms, 256 k-points, 16,384-point k-mesh for the optics, 108 bands): 14 min on 16 vCPUs (Intel Xeon).", "r²SCAN single point with independent-particle optics (7 atoms, 256 k-points, 16,384-point k-mesh for the optics, 54 bands): 58 s on 16 vCPUs (Intel Xeon).", "r²SCAN single point with independent-particle optics (7 atoms, 192 k-points, 96-point k-mesh for the optics, 54 bands, k·p interpolation between the k-points): 29 s on 4 vCPUs (Intel Xeon).", "Together these used 4.1 vCPU-hours."]}}